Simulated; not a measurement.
{"formula": "ZrCoRuIn", "space_group": "F-43m", "property": "band gap", "method": {"name": "HSE06, without phonons or spin–orbit coupling", "program": "dft", "known_error": "In our tests HSE06 closed several narrow gaps, of up to 0.3 eV, and an optical one of 0.75 eV. A zero can also be false where the real crystal has a lower symmetry."}, "notes": ["The remaining notes are on the crystal's structure and ground state.", "r²SCAN puts the magnetic metals Cr, Fe and Co too low in energy beside many of their compounds, so one that has been made can seem unstable, most of all where that element is among its competing phases.", "r²SCAN can give a metal moments that are too large, or that the real one lacks, and can choose the wrong order."], "structure": {"cell": {"a": 6.375}, "sites": [["Zr", "4a", 0, 0, 0], ["Co", "4c", 0.25, 0.25, 0.25], ["Ru", "4d", 0.75, 0.75, 0.75], ["In", "4b", 0.5, 0.5, 0.5]], "relaxed_in": "r²SCAN", "starting_structure": "a calculated one from the Open Quantum Materials Database"}, "values": {"band_gap_eV": 0.0}, "ground_state": {"method": "r²SCAN", "program": "dft", "energy_above_hull_meV_per_atom": 66, "band_gap_eV": 0.0, "magnetic_order": "antiferromagnetic"}, "notes_on_the_results": {"notes": ["The valence and conduction bands overlap, by at least 0.16 eV."]}, "run_times": {"this_property": ["HSE06 single point with band energies (8 atoms, 108 k-points, bands at 3 k-points, spin-polarised): 39 s on 16 vCPUs (AMD EPYC).", "HSE06 single point (8 atoms, 108 k-points, spin-polarised): 21 s on 16 vCPUs (AMD EPYC).", "Together these used 16 vCPU-minutes."]}}